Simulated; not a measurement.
{"formula": "Na2BiIO6", "space_group": "P2_1/c", "property": "refractive index and optical absorption", "method": {"name": "r²SCAN with spin–orbit coupling, by independent particles, with the shift that would give HSE06's gap without the coupling, and without excitons, local fields or phonons", "program": "dft", "known_error": "In our tests it missed 15 measured gaps of compounds of Tl, Pb or Bi by 0.4 eV on average, mostly too low, and eight refractive indices were 4% too high."}, "notes": ["Each transition is smeared by 0.1 eV, which limits how well an onset is placed.", "The remaining notes are on the crystal's structure and ground state.", "With spin–orbit coupling a gap in r²SCAN is usually too narrow, so it needn't be nearer the real one than the gap without."], "values": {"refractive_index_at_long_wavelengths": 2.12, "electronic_permittivity": 4.51, "refractive_index_at_589_nm": 2.24, "refractive_index_at_589_nm_by_polarisation": {"at 16° from a": 2.23, "at 51° from c": 2.24, "along b": 2.26}, "birefringence_at_long_wavelengths": 0.022, "birefringence_at_589_nm": 0.028, "abbe_number": 11, "onset_of_direct_absorption_at_1_per_μm_eV": 3.23, "onset_above_band_gap_eV": 0.65, "onset_of_direct_absorption_at_10_per_μm_eV": 3.39, "direct_absorption_at_589_nm_per_μm": 0, "efficiency_of_an_ideal_solar_cell_0.5_μm_thick_by_direct_absorption_percent": 2.0}, "structure": {"cell": {"a": 5.617, "b": 5.78, "c": 9.814, "beta": 124.91}, "sites": [["Na", "4e", 0.2575, 0.0465, 0.7461], ["Bi", "2a", 0, 0, 0], ["I", "2d", 0.5, 0, 0.5], ["O", "4e", 0.1725, 0.0479, 0.2798], ["O", "4e", 0.2734, 0.6745, 0.0487], ["O", "4e", 0.4014, 0.2291, 0.0653]], "relaxed_in": "r²SCAN", "starting_structure": "a calculated one from the Alexandria database"}, "ground_state": {"method": "r²SCAN", "program": "dft", "energy_above_hull_meV_per_atom": 0, "magnetic_order": "none"}, "notes_on_the_results": {"notes": ["Every transition is moved up by 0.81 eV, which without the coupling would make the least direct gap 3.48 eV, as in HSE06. The coupling narrows r²SCAN's least direct gap by 0.25 eV, to 2.42 eV, which the shift makes 3.23 eV. It narrows r²SCAN's band gap by 0.25 eV, and the same change turns the 2.83 eV in HSE06 into 2.58 eV.", "The polarisations' onsets lie close together: their spread, from where one reaches 1 per μm to where all do, is 0.02 eV.", "Up to 10 eV, the mean ε₂, smoothed by 0.1 eV, has peaks of 5.3 at 3.7 eV, 4.6 at 5.3 eV and 4.1 at 7.2 eV.", "Sunlight (AM1.5G) offers 5.2 mA/cm² above the band gap of 2.58 eV, of which a film 500 nm thick on a mirror, with no reflection at its front, absorbs 1.0 by direct transitions. With only the radiative loss of a perfect absorber with that gap, a film's efficiency would be 2.0%. With so indirect a gap a real film also absorbs with a phonon's help, as silicon does, and could be far more efficient.", "Without the coupling, by the same functional and shift, absorption would reach 1 per μm at 3.48 eV, which is 0.65 eV above its band gap of 2.83 eV; the index at 589 nm would be 2.17; the Abbe number would be 13.9; a film's efficiency would be 1.1%.", "The remaining notes are on the crystal's structure and ground state.", "Without spin–orbit coupling, a wide gap in r²SCAN of an oxide of Bi is typically within about 10% of the measured edge of absorption."]}, "run_times": {"this_property": ["r²SCAN single point (20 atoms, 36 k-points): 13 s on 4 vCPUs (Intel Xeon).", "HSE06 single point with band energies (20 atoms, 36 k-points, bands at 7 k-points): 34 s on 16 vCPUs (Intel Xeon).", "r²SCAN+SOC single point with band energies (20 atoms, 36 k-points, with a search for the band edges over many further k-points): 19 s on 16 vCPUs (Intel Xeon).", "r²SCAN+SOC single point with independent-particle optics (20 atoms, 54 k-points, 1,458-point k-mesh for the optics, 288 bands): 34 min on 16 vCPUs (Intel Xeon).", "r²SCAN single point with independent-particle optics (20 atoms, 54 k-points, 1,458-point k-mesh for the optics, 144 bands): 1.9 min on 16 vCPUs (Intel Xeon).", "r²SCAN single point with independent-particle optics (20 atoms, 72 k-points, 36-point k-mesh for the optics, 144 bands, k·p interpolation between the k-points): 77 s on 4 vCPUs (Intel Xeon).", "Together these used 9.8 vCPU-hours."]}}